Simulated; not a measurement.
{"formula": "GeSiO4", "space_group": "P3_121", "property": "thermal expansion", "method": {"name": "the quasi-harmonic approximation to first order (Grüneisen's relation), by finite displacements in r²SCAN", "program": "The DFT code for the forces and stresses, with our own scripts for the phonons and their sums", "known_error": "In our test of r²SCAN on 31 insulators without moments, mostly simple and all bonded in three dimensions, the mean coefficient near 300 K was typically 9% from the measured one, and nine in ten were within 20%, while the seven whose axes were compared, all uniaxial, were typically 1 × 10⁻⁶/K off along an axis and 4 at worst, which a crystal that expands more may exceed."}, "notes": ["The phonons are frozen waves at 5 special wavevectors, in supercells of up to 72 atoms, with the crystal pulled and pushed by up to 0.8%.", "The modes and the stiffness are kept as at 0 K, so above 300 K a real crystal's coefficient usually rises further than these do.", "The full quasi-harmonic approximation, which lets the crystal soften as it swells and here, as a simplification, takes each frequency as a straight line in the strain, tends to overshoot in insulators.", "The listed modes are at the volume of 0 K, and their Grüneisen parameters are for pressure from all sides. A single mode's is less sure than a group's, above all at a low frequency.", "Left out are defects, melting and other changes of phase, and any anharmonicity beyond the modes' shift with strain.", "A mean coefficient is over the directions, and at one temperature unless a range is named. The bulk moduli are Reuss's bound. Those at 0 and 300 K are the static lattice's at those temperatures' volumes, so they have only the softening that comes from swelling. The modes are grouped by frequency, and their Grüneisen parameters are weighted by heat capacity. Those, the thermal pressures and any compliances are at the volume of 0 K with zero-point motion, and the mean coefficient is the thermal pressure over three times the modulus there.", "Wavevectors q are in the reciprocal axes of the conventional cell.", "The remaining notes are on the crystal's structure and ground state.", "The gap in r²SCAN is typically 20 to 30% too narrow, by our tests."], "caution": "Some of these results are doubtful; see the notes after them.", "values": {"mean_linear_expansion_at_300_K_1e-6_per_K": 7.8, "expansion_by_axis_at_300_K_1e-6_per_K": {"a": 10.4, "b": 10.4, "c": 2.7}, "thermal_pressure_by_axis_at_300_K_MPa_per_K": {"a": 1.0, "b": 1.0, "c": 0.75}, "compliances_at_0_K_per_TPa": {"S11 + S12": 11.8, "S13": -2.35, "S33": 9.99}, "mean_linear_expansion_by_temperature_1e-6_per_K": {"100 K": null, "200 K": 6.2, "300 K": 7.8, "400 K": 8.7, "500 K": 9.2, "700 K": 9.8, "1000 K": 10.1, "1300 K": 10.2}, "mean_linear_expansion_from_300_to_1000_K_1e-6_per_K": 9.5, "fully_quasi_harmonic_expansion_at_300_K_1e-6_per_K": 8.0, "mean_gruneisen_parameter_at_300_K": 0.48, "mean_frequency_by_third_of_the_modes_cm-1": {"lowest": 159, "middle": 420, "highest": 909}, "gruneisen_parameter_by_third_of_the_modes": {"lowest": 0.5, "middle": 0.5, "highest": 0.3}, "part_of_mean_expansion_by_third_of_the_modes_1e-6_per_K": {"lowest": 4.2, "middle": 2.9, "highest": 0.8}, "thermal_pressure_at_300_K_MPa_per_K": 0.97, "zero_point_swelling_percent_of_volume": 0.82, "volume_at_300_K_Å3_per_atom": 13.2, "density_at_300_K_g_per_cm3": 3.45, "static_bulk_modulus_GPa": 42, "bulk_modulus_at_0_K_GPa": 41, "bulk_modulus_at_300_K_GPa": 41, "heat_capacity_at_constant_pressure_at_300_K_J_per_K_mol_atoms": 16.1, "specific_heat_at_300_K_J_per_g_K": 0.588, "calculated_wavevectors": [{"at": "q = (0, 0, 1/4)", "percent_of_zone": 6.2, "modes_as_cm-1_and_gruneisen_parameter": [[25, -0.1], [30, -0.6], [42, 1.5], [51, 1.1], [97, -0.5], [107, 1.5], [125, 0.6], [131, 1.2], [134, 0.4], [144, 1.8], [168, 0.0], [179, 0.29], [201, 0.4], [216, 0.59], [225, 0.68], [241, 0.53], [252, 1.23], [272, 1.16], [283, 0.04], [289, 0.24], [291, -0.02], [360, 0.26], [372, 0.1], [378, 0.54], [378, 0.23], [385, 0.53], [390, 0.21], [413, 0.49], [422, 0.48], [439, 0.62], [455, 0.43], [467, 0.68], [480, 0.91], [593, 0.52], [618, 0.57], [637, 0.59], [659, 0.64], [661, 0.65], [664, 0.49], [665, 0.66], [671, 0.51], [677, 0.53], [971, 0.06], [973, 0.06], [978, 0.08], [986, 0.12], [989, 0.14], [991, 0.15], [1034, -0.08], [1036, -0.06], [1037, -0.03], [1120, 0.05], [1122, 0.08], [1125, 0.11]]}, {"at": "q = (1/4, 0, 1/4)", "percent_of_zone": 18.8, "modes_as_cm-1_and_gruneisen_parameter": [[52, 0.7], [63, 0.4], [76, 0.7], [84, 1.0], [103, 0.4], [125, 0.4], [130, 0.4], [134, 1.0], [144, 0.9], [151, 0.4], [178, 0.37], [189, 0.62], [196, 0.51], [213, 0.36], [225, 0.38], [237, 0.45], [241, 0.33], [269, 0.06], [272, 0.91], [292, 0.13], [298, 0.18], [353, 0.41], [363, 0.45], [372, 0.36], [378, 0.42], [384, 0.36], [386, 0.41], [401, 0.3], [410, 0.36], [420, 0.28], [464, 1.0], [470, 0.86], [492, 0.85], [592, 0.52], [618, 0.57], [631, 0.51], [647, 0.56], [651, 0.58], [667, 0.62], [681, 0.52], [684, 0.53], [692, 0.54], [975, 0.07], [977, 0.1], [984, 0.12], [988, 0.18], [989, 0.15], [992, 0.16], [1031, -0.04], [1034, -0.06], [1037, -0.05], [1099, 0.03], [1109, 0.04], [1121, 0.03]]}, {"at": "q = (0, 1/4, 1/4)", "percent_of_zone": 18.8, "modes_as_cm-1_and_gruneisen_parameter": [[56, -0.6], [59, 0.3], [74, 0.9], [92, 1.2], [99, 0.9], [107, 0.2], [125, 0.8], [136, 1.1], [156, 0.4], [166, 0.5], [176, 0.42], [183, 0.76], [206, 0.1], [209, 0.53], [219, 0.52], [230, 0.31], [252, 0.41], [258, 0.62], [278, 0.19], [287, 0.3], [305, 0.16], [350, 0.43], [360, 0.32], [374, 0.47], [378, 0.45], [382, 0.48], [388, 0.39], [402, 0.21], [411, 0.35], [419, 0.3], [463, 1.0], [472, 0.87], [492, 0.83], [592, 0.54], [624, 0.55], [633, 0.5], [634, 0.58], [657, 0.59], [669, 0.62], [674, 0.52], [690, 0.51], [691, 0.55], [976, 0.08], [976, 0.08], [985, 0.14], [987, 0.17], [989, 0.15], [992, 0.16], [1032, -0.04], [1034, -0.06], [1037, -0.06], [1101, 0.04], [1107, 0.04], [1120, 0.02]]}, {"at": "q = (1/2, 0, 1/4)", "percent_of_zone": 18.8, "modes_as_cm-1_and_gruneisen_parameter": [[71, 0.8], [75, 1.0], [81, 1.5], [97, 0.4], [106, 0.8], [120, 0.7], [128, 0.6], [135, 0.9], [154, 0.1], [173, 0.58], [194, 0.25], [200, -0.03], [208, 0.09], [216, 0.52], [231, 0.25], [237, 0.04], [251, 0.23], [262, 0.12], [275, 0.46], [287, 0.37], [293, 0.09], [342, 0.68], [354, 0.55], [360, 0.35], [368, 0.58], [374, 0.25], [377, 0.5], [395, 0.08], [406, 0.32], [412, 0.21], [468, 1.02], [469, 1.03], [507, 0.87], [592, 0.56], [616, 0.52], [629, 0.58], [645, 0.56], [662, 0.57], [673, 0.54], [681, 0.58], [686, 0.51], [704, 0.55], [975, 0.08], [981, 0.1], [984, 0.16], [988, 0.15], [990, 0.17], [993, 0.19], [1027, -0.03], [1034, -0.04], [1038, -0.06], [1087, 0.02], [1103, 0.0], [1118, -0.01]]}, {"at": "q = (1/4, 1/4, 1/4)", "percent_of_zone": 37.5, "modes_as_cm-1_and_gruneisen_parameter": [[74, 1.6], [79, 1.5], [87, 1.1], [92, 0.3], [114, 0.8], [121, 0.7], [137, 0.2], [142, 0.1], [157, -0.1], [171, 0.3], [179, 0.34], [194, 0.27], [204, 0.3], [219, 0.35], [227, 0.32], [230, 0.29], [247, 0.24], [257, 0.21], [278, 0.62], [289, 0.25], [302, -0.01], [350, 0.51], [356, 0.46], [360, 0.44], [364, 0.43], [368, 0.46], [372, 0.56], [399, 0.14], [408, 0.26], [411, 0.19], [475, 0.99], [485, 0.92], [493, 0.99], [585, 0.59], [610, 0.55], [636, 0.53], [652, 0.56], [661, 0.56], [674, 0.54], [680, 0.57], [689, 0.55], [698, 0.53], [975, 0.08], [979, 0.1], [985, 0.15], [988, 0.16], [990, 0.18], [992, 0.18], [1028, -0.03], [1033, -0.05], [1037, -0.05], [1092, 0.01], [1105, 0.0], [1113, -0.01]]}]}, "structure": {"cell": {"a": 4.95, "c": 11.063}, "sites": [["Ge", "3a", 0.4577, 0, "1/3"], ["Si", "3b", 0.4588, 0, "5/6"], ["O", "6c", 0.1063, 0.7015, 0.2791], ["O", "6c", 0.1254, 0.7195, 0.7867]], "relaxed_in": "r²SCAN", "starting_structure": "an ordered model of a disordered alloy, made by putting other elements into a structure from the Materials Project or the Crystallography Open Database and relaxing it with the learned potential PET-OMat"}, "ground_state": {"method": "r²SCAN", "program": "dft", "energy_above_hull_meV_per_atom": 41, "magnetic_order": "none"}, "notes_on_the_results": {"notes": ["As a check, a set that samples the zone more coarsely (2 special wavevectors, in supercells of up to 72 atoms) gives a mean coefficient of 8.0 × 10⁻⁶/K and a mean Grüneisen parameter of 0.49. Along an axis the two sets' coefficients differ by up to 0.2 × 10⁻⁶/K. Both sets were chosen by the learned potential PET-OMat, which gives 5.5 × 10⁻⁶/K for the mean coefficient, on a structure that the potential relaxed and DFT didn't.", "At 100 K these wavevectors give a mean coefficient of 3.6 × 10⁻⁶/K, which may be far off and isn't counted as a result, since they stand poorly for the lowest modes.", "In the coarser set of wavevectors, the Grüneisen parameters of the groups of modes differ by up to 0.03, and their mean frequencies by up to 1%.", "Modes with a negative Grüneisen parameter cancel 2% of what the rest adds to the mean coefficient. In the coarser set that share is 1%.", "In DFT the crystal has no imaginary mode at the wavevectors that were calculated for these numbers, near the volume that zero-point motion gives it. It is stable throughout the zone in the learned potential PET-OMat, on a structure that the potential relaxed and DFT didn't. But in the learned potentials PET-OMAD and PET-MAD, which relax the structure in place of DFT, the crystal has imaginary modes of 37i and 37i cm⁻¹ at rest or under a slight strain. None of the distortions that DFT tried, frozen in with nothing relaxed, lowers its energy noticeably. If it has a very soft mode after all, so few wavevectors miss what that adds.", "A separate calculation of its harmonic spectrum, by frozen waves, found no imaginary mode at its own wavevectors."]}, "run_times": {"this_property": ["The learned potential PET-OMAD, relaxation, and quasi-harmonic phonons in supercells (18-atom unit cell): 2.0 min on 4 vCPUs (Intel Xeon).", "The learned potential PET-MAD, relaxation, and quasi-harmonic phonons in supercells (18-atom unit cell): 3.0 min on 4 vCPUs (AMD EPYC).", "The learned potential PET-OMat, relaxation, and quasi-harmonic phonons in supercells (18-atom unit cell): 3.2 min on 4 vCPUs (AMD EPYC).", "The learned potential PET-MAD, search for soft phonons and shears in small supercells, with nothing relaxed (18-atom unit cell, 4 irreducible q-points): 48 s on 4 vCPUs (AMD EPYC).", "The learned potential PET-OMat, search for soft phonons and shears in small supercells, with nothing relaxed (18-atom unit cell, 4 irreducible q-points): 35 s on 4 vCPUs (AMD EPYC).", "r²SCAN single point, 801 runs: from 11 s (18 atoms, 243 k-points) to 53 s (72 atoms, 25 k-points) on 16 vCPUs (AMD EPYC), summing to 5.7 h.", "r²SCAN single point, 26 runs (18 atoms, 144 k-points): 12 to 22 s each on 4 vCPUs (AMD EPYC), summing to 6.9 min.", "Together these used 92 vCPU-hours."]}}